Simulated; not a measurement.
{"formula": "Mg8Pd2Ag", "space_group": "C2/m", "property": "relaxed structure and formation energy", "method": {"name": "r²SCAN", "program": "dft", "known_error": "On alloys and other crystals with few anions or none in our tests, it missed measured formation enthalpies by 0.05 eV per atom and volumes by 1.5% on average. Its competing phases and elements may have used any of our builds. Put on one zero, their energies agreed within 0.13 meV per atom in nine of ten, but about one magnetic run in fifty ended in another state."}, "notes": ["A learned potential took the relaxation's first steps, and DFT finished it. No distortion of lower symmetry was looked for, except any that an order of spins or orbitals brings, so the crystal may be unstable against one.", "The hull is built from a list of measured and predicted phases of these elements, in the same method. Most of those were relaxed by a learned potential and then loosely by DFT, which in a few left the potential's cell as it was.", "In our tests the cohesive energies of 22 transition metals missed by 0.4 eV per atom on average, and a compound carries its elements' errors in proportion.", "The states at the Fermi level are averaged over about 0.1 eV.", "A label such as Mg1 counts that element's sites, in the structure's order.", "The formation energy is relative to hcp Mg, fcc Pd (ferromagnetic in r²SCAN, unlike the real metal; the moments lower that metal by about 10 meV per Pd atom) and fcc Ag.", "Our list of phases has no other structure of this formula, so none was compared."], "structure": {"cell": {"a": 14.266, "b": 4.592, "c": 7.091, "beta": 117.04}, "sites": [["Mg", "4i", 0.1164, 0, 0.4524], ["Mg", "4i", 0.1768, 0, 0.9225], ["Mg", "4i", 0.3431, 0, 0.7795], ["Mg", "4i", 0.4626, 0, 0.2712], ["Pd", "4i", 0.2946, 0, 0.3485], ["Ag", "2a", 0, 0, 0]], "relaxed_in": "r²SCAN", "before_relaxation": {"source": "a calculated one from the Alexandria database", "space_group": "C2/m", "cell": {"a": 14.897, "b": 4.538, "c": 6.852, "beta": 113.21}, "sites": [["Mg", "4i", 0.1141, 0, 0.4517], ["Mg", "4i", 0.1733, 0, 0.9235], ["Mg", "4i", 0.3294, 0, 0.7606], ["Mg", "4i", 0.4688, 0, 0.2586], ["Pd", "4i", 0.302, 0, 0.3351], ["Ag", "2a", 0, 0, 0]]}}, "values": {"formation_energy_eV_per_atom": -0.327, "energy_above_hull_meV_per_atom": 23, "cohesive_energy_eV_per_atom": 2.58, "band_gap_eV": 0.0, "states_at_fermi_level_per_eV_per_atom": 0.31, "unenhanced_sommerfeld_coefficient_mJ_per_K2_per_mol_of_atoms": 0.73, "density_g_per_cm3": 4.13, "volume_Å3_per_atom": 18.81, "magnetic_order": "none", "dimensions_of_bonding": 3, "is_polar": false, "nearest_neighbours_Å": {"Mg–Pd": 2.69, "Mg–Ag": 2.82}, "neighbours": {"Mg1": "3 Pd (2 at 2.69 and 1 at 2.95 Å), 1 Ag at 2.86 Å and 6 Mg (1 at 3.00, 4 at 3.03 and 1 at 3.04 Å)", "Mg2": "3 Pd (1 at 2.71 and 2 at 3.14 Å), 1 Ag at 2.82 Å and 8 Mg at 2.94 to 3.22 Å", "Mg3": "3 Pd (1 at 2.81 and 2 at 2.89 Å), 8 Mg at 2.95 to 3.22 Å and 2 Ag at 3.09 Å", "Mg4": "2 Pd at 2.69 and 3.28 Å, 7 Mg at 2.92 to 3.11 Å and 2 Ag at 3.19 Å", "Pd": "11 Mg at 2.69 to 3.28 Å", "Ag": "12 Mg at 2.82 to 3.19 Å [cuboctahedron]"}, "shortest_distances_of_other_pairs_Å": {"Pd–Pd": 3.74, "Pd–Ag": 3.79}, "lowest_mixture_of_other_formulas": [{"formula": "Mg26Pd7", "space_group": "Fm-3", "share_of_atoms": 0.5, "formation_energy_eV_per_atom": -0.366, "structure_is_by_analogy": true}, {"formula": "Mg4PdAg", "space_group": "F-43m", "share_of_atoms": 0.455, "formation_energy_eV_per_atom": -0.352, "structure_is_by_analogy": true}, {"formula": "Mg2Ag", "space_group": "Fd-3m", "share_of_atoms": 0.045, "formation_energy_eV_per_atom": -0.16, "structure_is_from": "Alexandria"}], "energy_above_that_mixture_meV_per_atom": 23}, "notes_on_the_results": {"notes": ["No moments survive from a start with parallel spins."]}, "run_times": {"relaxation_and_ground_state": ["The learned potential PET-MAD, first guess at the structure, which DFT may not use (11 atoms): 15 s on 4 vCPUs (AMD EPYC).", "r²SCAN single point, 2 runs (11 atoms): 11 s (160 k-points, light settings) and 14 s (48 k-points, spin-polarised) on 4 vCPUs (AMD EPYC).", "r²SCAN single point, 2 runs (11 atoms): 8 s (160 k-points, spin-polarised, light settings) and 11 s (432 k-points) on 16 vCPUs (AMD EPYC).", "r²SCAN relaxation, 2 runs (11 atoms): 14 s (192 k-points, 8 steps) and 33 s (432 k-points, 9 steps) on 16 vCPUs (AMD EPYC).", "r²SCAN single point with band energies (11 atoms, 225 k-points, bands at 296 k-points): 15 s on 16 vCPUs (AMD EPYC).", "Together these used 24 vCPU-minutes."]}}